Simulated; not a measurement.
{"formula": "Sr6RhRu2O12", "space_group": "C2/m", "property": "electric field gradients and quadrupole couplings", "method": {"name": "r²SCAN", "program": "dft", "known_error": "In our tests on 74 crystals, none a known magnet or with a U, 83 quadrupole couplings lay typically 10% from the measured ones, but small ones can be far off, and in four salts with nearly degenerate d orbitals Fe's Mössbauer splittings were mostly 1.6 to 3 times too large."}, "notes": ["The gradients are for atoms at rest. Vzz is the tensor's principal value of largest size. A coupling is the size of eQVzz/h, for the isotope's tabulated quadrupole moment Q (Stone, IAEA, INDC(NDS)-0833, 2021). A site's number counts its element's sites in the structure's order.", "The remaining notes are on the crystal's structure and ground state.", "Without a U, r²SCAN can turn an insulating oxide or halide with moments into a metal.", "r²SCAN can give a metal moments that are too large, or that the real one lacks, and can choose the wrong order."], "caution": "Some of these results are doubtful; see the notes after them.", "structure": {"cell": {"a": 16.519, "b": 5.503, "c": 6.906, "beta": 113.48}, "sites": [["Sr", "4i", 0.1151, 0, 0.7073], ["Sr", "4i", 0.2125, 0, 0.2932], ["Sr", "4i", 0.4518, 0, 0.7104], ["Rh", "2a", 0, 0, 0], ["Ru", "4i", 0.3326, 0, 1.0002], ["O", "4e", 0.25, 0.25, 0], ["O", "4i", 0.0541, 0, 0.3272], ["O", "4i", 0.2789, 0, 0.6783], ["O", "4i", 0.3869, 0, 0.3215], ["O", "8j", 0.0857, 0.2531, 0.0029]], "relaxed_in": "r²SCAN", "starting_structure": "a guess, made by putting other elements into another crystal's structure, and relaxing or resizing it with learned potentials"}, "values": {"sites": {"Sr1": {"Vzz_1e21_V_per_m2": -3.72, "asymmetry": 0.16, "isotope": "87Sr", "quadrupole_coupling_size_MHz": 27.4, "highest_NQR_line_MHz": 4.56}, "Sr2": {"Vzz_1e21_V_per_m2": -3.43, "asymmetry": 0.09, "isotope": "87Sr", "quadrupole_coupling_size_MHz": 25.3, "highest_NQR_line_MHz": 4.22}, "Sr3": {"Vzz_1e21_V_per_m2": -2.73, "asymmetry": 0.66, "isotope": "87Sr", "quadrupole_coupling_size_MHz": 20.1, "highest_NQR_line_MHz": 3.23}, "Rh": {"Vzz_1e21_V_per_m2": -6.98, "asymmetry": 0.23}, "Ru": {"Vzz_1e21_V_per_m2": 8.16, "asymmetry": 0.34, "isotope": "101Ru", "quadrupole_coupling_size_MHz": 90.8, "highest_NQR_line_MHz": 26.6}, "O1": {"Vzz_1e21_V_per_m2": 10.0, "asymmetry": 0.15, "Vzz_axis": "towards a neighbouring Ru", "isotope": "17O", "quadrupole_coupling_size_MHz": 6.2, "highest_NQR_line_MHz": 1.85}, "O2": {"Vzz_1e21_V_per_m2": 8.25, "asymmetry": 0.03, "Vzz_axis": "towards a neighbouring Rh", "isotope": "17O", "quadrupole_coupling_size_MHz": 5.11, "highest_NQR_line_MHz": 1.53}, "O3": {"Vzz_1e21_V_per_m2": 6.73, "asymmetry": 0.24, "Vzz_axis": "towards a neighbouring Ru", "isotope": "17O", "quadrupole_coupling_size_MHz": 4.17, "highest_NQR_line_MHz": 1.24}, "O4": {"Vzz_1e21_V_per_m2": 6.87, "asymmetry": 0.2, "Vzz_axis": "towards a neighbouring Ru", "isotope": "17O", "quadrupole_coupling_size_MHz": 4.26, "highest_NQR_line_MHz": 1.27}, "O5": {"Vzz_1e21_V_per_m2": 12.5, "asymmetry": 0.12, "Vzz_axis": "along its bonds to Rh and Ru", "isotope": "17O", "quadrupole_coupling_size_MHz": 7.74, "highest_NQR_line_MHz": 2.31}}}, "ground_state": {"method": "r²SCAN", "program": "dft", "energy_above_hull_meV_per_atom": 0, "magnetic_order": "antiferromagnetic"}, "notes_on_the_results": {"notes": ["By Löwdin's projections, O1's p orbital along the axis of Vzz holds 1.49 electrons, and the two across it 1.72 each on average; O2's p orbital along the axis of Vzz holds 1.51 electrons, and the two across it 1.73 each on average; O5's p orbital along the axis of Vzz holds 1.46 electrons, and the two across it 1.75 each on average. These counts move charge from anions to cations, so they compare only between sites with like neighbours, and to about 0.03 electron. In our tests such counts followed large changes of a gradient, but not always those of about 10%.", "At Sr1, Sr2, Sr3, Rh and Ru, a coarser mesh of k-points may change the gradient by up to a quarter, or by 0.04 × 10²¹ V/m² where it is small.", "The gradients are those of the magnetic state, whose order, uneven filling of the orbitals or slight distortion can give a site a gradient or an asymmetry that the structure's symmetry forbids. Where it makes a site's atoms differ, the largest is given. Vzz runs from +8.2 to +10.0 at O1 and from +10.8 to +12.5 at O5. An NQR line leaves out the hyperfine field of that order, which would split it.", "The remaining notes are on the crystal's structure and ground state.", "In its magnetic order, a distortion strains the crystal by up to 0.8% and shifts atoms by up to 0.04 Å, which is averaged out in the structure that is given.", "The ground state leaves out spin–orbit coupling, which is strong on Ru, and can change or remove the moments, and with them the order and any gap."]}, "run_times": {"this_property": ["r²SCAN single point with electric field gradients, 2 runs (42 atoms, spin-polarised): 3.5 min (120 k-points) and 6.4 min (210 k-points) on 16 vCPUs (AMD EPYC).", "r²SCAN single point (42 atoms, 180 k-points, spin-polarised): 6.2 min on 16 vCPUs (AMD EPYC).", "Together these used 4.3 vCPU-hours."]}}